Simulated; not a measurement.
{"formula": "SrCaPd4", "space_group": "F-43m", "property": "optical response and colour of a metal", "method": {"name": "r²SCAN", "program": "dft", "known_error": "In our tests on 21 metals, its reflectance near 633 nm missed the measured one by 4 percentage points in the median, but by 19 to 28 in copper, TiN and AuAl₂, and in an earlier test by 38 in VN."}, "notes": ["The spectrum is that of independent particles, without local fields or spin–orbit coupling. The free electrons' damping isn't calculated, but taken as 0.1 eV. The transitions between bands are smeared by 0.1 eV, and their lifetimes, which would smooth peaks and dips, are left out.", "A reflectance is a flat surface's at normal incidence, and the colour is that of its mirror reflection in daylight. They and ε are means over polarisations. The film is free-standing and has that mean ε, and the sunlight is AM1.5G. The sphere is far smaller than the wavelength, and a value for a range is a mean over photon energy.", "The lowest plasmon is taken as the first energy at which ε₁ rises through zero with an ε₂ under 2, or under 5 if that zero is sharp. The strongest peak of energy loss can lie far higher. Over 8 eV ε₁ often grazes zero, so the plasmon can be many eV wide, and another zero could have counted. Its energy hasn't been tested against measurement."], "structure": {"cell": {"a": 7.766}, "sites": [["Sr", "4a", 0, 0, 0], ["Ca", "4c", 0.25, 0.25, 0.25], ["Pd", "16e", 0.6247, 0.6247, 0.6247]], "relaxed_in": "r²SCAN", "starting_structure": "a calculated one from the Alexandria database"}, "values": {"unscreened_plasma_energy_of_free_electrons_eV": 3.27, "lowest_plasmon_eV": 8.39, "interband_onset_eV": null, "reflectance_percent": {"450 nm": 45, "550 nm": 59, "633 nm": 61, "650 nm": 60}, "permittivity_at_633_nm": {"ε1": -6.3, "ε2": 21}, "interband_ε2": {"0.5 eV": 29, "0.75 eV": 31, "1 eV": 34, "1.25 eV": 34, "1.5 eV": 29, "2 eV": 20, "3 eV": 10, "5 eV": 4.7}, "plasmonic_quality_−ε1/ε2_at_633_nm": 0.3, "colour_CIELAB": {"L*": 81, "a*": -1, "b*": 12, "C*": 12}, "sunlight_absorbed_by_an_opaque_piece_percent": 43, "daylight_through_a_10_nm_film_percent": 29, "absorption_of_a_small_sphere_in_water_um2_per_um3": {"400 to 700 nm": 21, "700 to 1350 nm": 4.5}, "mean_interband_ε2_from_800_to_2500_nm": 32}, "ground_state": {"method": "r²SCAN", "program": "dft", "energy_above_hull_meV_per_atom": 9, "magnetic_order": "none"}, "notes_on_the_results": {"notes": ["The mean ε₁ first rises through zero at 0.55 eV, but with an ε₂ of 34 that is too damped to count as a plasmon. The lowest zero that is sharp, or has little loss, is the plasmon at 8.39 eV.", "Up to 8 eV, the mean ε₂ of the transitions between bands has a local peak of 36 at 0.9 eV. It is already over 1 at 0.3 eV, the lowest energy that is looked at, so no onset is given. A clear window, in which it stays under 1 just above the plasmon, is looked for only where the plasmon lies under 5 eV.", "The absorption of a small sphere of it in water has no strong, clear peak between 0.5 and 5 eV, but rises to 97 μm² per μm³ by 5 eV. The sphere's plasmon needs ε₁ near −3.5 and a small ε₂."]}, "run_times": {"this_property": ["r²SCAN single point with independent-particle optics (6 atoms, 8×8×8 k-mesh, 112 bands, k·p interpolation between the k-points): 58 s on 4 vCPUs (AMD EPYC)."]}}